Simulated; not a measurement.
{"formula": "Au3In", "space_group": "P6_3/mmc", "property": "Mössbauer parameters", "of": {"nucleus": "197Au"}, "method": {"name": "r²SCAN", "program": "dft", "known_error": "Those of linear gold(I) were 11 to 38% too small, and those of square-planar gold(III) up to 1.9 mm/s off, most of all where the measured one is near zero."}, "notes": ["Spin–orbit coupling is left out, which can move the gradients at and beside Au and In. In our tests it moved some heavy elements' by next to nothing, and Bi's in Bi₂Se₃ by over half."], "values": {"sites": {"Au": {"isomer_shift_mm_per_s": null, "quadrupole_splitting_mm_per_s": 0.5, "Vzz_1e21_V_per_m2": 4.43, "asymmetry": 0.61, "Vzz_axis": "at right angles to c (towards a neighbouring In)"}}}, "structure": {"cell": {"a": 6.047, "c": 4.663}, "sites": [["Au", "6h", 0.8338, 0.6676, 0.25], ["In", "2c", "1/3", "2/3", 0.25]], "relaxed_in": "r²SCAN", "starting_structure": "a calculated one from the Alexandria database"}, "ground_state": {"method": "r²SCAN", "program": "dft", "energy_above_hull_meV_per_atom": 9, "magnetic_order": "none"}, "notes_on_the_results": {"notes": ["The parameters are for atoms at rest. Velocities are for the γ ray of 77.3 keV. The splitting has the sign of eQVzz, for the ground level's tabulated quadrupole moment Q of +547 mb (Stone, IAEA, INDC(NDS)-0833, 2021).", "At Au the isomer shift comes out as +0.29 mm/s.", "At Au, a coarser mesh of k-points changes the quadrupole splitting by 0.02 mm/s.", "By Löwdin's projections in the DFT code, Au's d orbitals hold 9.73 electrons, and dxy + dx²−y² − (dxz + dyz)/2 − dz² is +0.01, with z along the axis of Vzz. These counts move charge from anions to cations, so they compare only between sites with like neighbours, and to about 0.03 electron. A positive imbalance makes Vzz more positive, but uneven p orbitals, which aren't counted, often outweigh it.", "The isomer shift is against a source in Pt, from the density at the nucleus by a straight line that is fitted to the measured shifts of 12 sites. It misses those by nearly a fifth of their range, so the shift isn't given as a value.", "The remaining notes are on the crystal's structure and ground state.", "Another structure of this formula, a measured one (COD 1510500) in space group Pmmn, lies 8 meV per atom below the crystal."]}, "run_times": {"this_property": ["r²SCAN single point with electric field gradients (8 atoms, 3,528 k-points): 49 s on 4 vCPUs (Intel Xeon).", "r²SCAN single point with electric field gradients on a coarser k-mesh as a check (8 atoms, 1,694 k-points): 50 s on 4 vCPUs (Intel Xeon).", "r²SCAN single point (8 atoms, 704 k-points): 21 s on 4 vCPUs (Intel Xeon).", "Together these used 8.0 vCPU-minutes."]}}